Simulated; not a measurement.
{"formula": "TaF5", "space_group": "Pnma", "property": "phonon spectrum", "method": {"name": "harmonic phonons by finite displacements in r²SCAN+rVV10", "program": "The DFT code for the forces and phonopy 4.13 for the interpolation, with our own scripts for the force constants and sums", "known_error": "In our tests of r²SCAN on insulators without moments, the highest optical frequency at Γ, without any longitudinal shift, was typically 1.3% from the measured one (91 crystals) and the entropy at 298 K 1.2% (62), with nine in ten within about 6 and 4%, but one soft polar mode was 30% too low."}, "notes": ["The force constants are from frozen waves at 8 distinct wavevectors, on a superlattice that is at least 9 Å across.", "The LO–TO splitting is from Born charges and ε∞ found by perturbation theory with r²SCAN.", "The optical frequencies at Γ are without the shift of the longitudinal modes.", "The sums over the modes are given whether or not the crystal survives to each temperature, and leave out anharmonicity and thermal expansion.", "An instability between the calculated wavevectors could be missed, as could a weak one to a uniform strain.", "The Debye temperature is that of a Debye spectrum with the same mean frequency, and can lie far from the usual one, which rests on the sound waves.", "The dispersion's lines are in the reciprocal axes of the conventional cell, and run from Γ up to the wave that doubles the primitive cell. A point with * is interpolated, which is least sure for the lowest branches, and can make a real mode imaginary. At ζ = 0 the longitudinal modes have their shift for that direction. On a superlattice under 10 Å across, a low mode with * can be off by half or more, as one was in our test of HfVGe.", "Wavevectors q are in the reciprocal axes of the conventional cell.", "The values leave out spin–orbit coupling.", "The remaining notes are on the crystal's structure and ground state.", "The gap of a halide in r²SCAN+rVV10 is typically 25 to 35% too narrow, by our tests."], "caution": "Some of these results are doubtful; see the notes after them.", "values": {"has_imaginary_modes": null, "highest_frequency_cm-1": 761, "optical_frequencies_at_gamma_cm-1": [5, 20, 40, 40, 45, 66, 67, 74, 78, 96, 97, 102, 113, 126, 129, 132, 132, 134, 135, 135, 139, 140, 140, 160, 162, 168, 172, 172, 180, 194, 197, 201, 203, 218, 219, 227, 239, 243, 249, 254, 255, 267, 267, 268, 270, 310, 310, 332, 333, 474, 474, 521, 545, 640, 640, 643, 647, 669, 672, 679, 695, 698, 706, 710, 714, 752, 754, 755, 760], "highest_longitudinal_frequency_at_gamma_cm-1": 761, "frequencies_at_zone_boundary_cm-1": {"q = (1/2, 0, 0)": [4, 4, 15, 15, 27, 27, 43, 43, 66, 66, 76, 76, 96, 96, 108, 108, 129, 129, 133, 133, 133, 133, 138, 138, 140, 140, 161, 161, 172, 172, 175, 175, 199, 199, 205, 205, 219, 219, 241, 241, 250, 250, 254, 254, 267, 267, 270, 270, 310, 310, 333, 333, 474, 474, 546, 546, 641, 641, 650, 650, 670, 670, 696, 696, 708, 708, 714, 714, 754, 754, 760, 760], "q = (1/2, 0, 1/2)": [19, 19, 38, 38, 47, 47, 52, 52, 53, 53, 60, 60, 81, 81, 88, 88, 107, 107, 131, 131, 146, 146, 151, 151, 159, 159, 163, 163, 176, 176, 185, 185, 186, 186, 208, 208, 224, 224, 227, 227, 236, 236, 241, 241, 261, 261, 277, 277, 321, 321, 326, 326, 475, 475, 531, 531, 647, 647, 667, 667, 689, 689, 700, 700, 701, 701, 702, 702, 753, 753, 754, 754], "q = (0, 0, 1/2)": [22, 22, 39, 39, 47, 47, 49, 49, 56, 56, 59, 59, 79, 79, 88, 88, 107, 107, 131, 131, 146, 146, 151, 151, 158, 158, 163, 163, 176, 176, 183, 183, 187, 187, 208, 208, 221, 221, 232, 232, 234, 234, 241, 241, 261, 261, 277, 277, 321, 321, 326, 326, 475, 475, 531, 531, 646, 646, 668, 668, 689, 689, 700, 700, 701, 701, 702, 702, 752, 752, 754, 754], "q = (0, 1/2, 0)": [32, 32, 43, 43, 43, 43, 46, 46, 95, 95, 100, 100, 105, 105, 110, 110, 124, 124, 125, 125, 142, 142, 145, 145, 149, 149, 155, 155, 181, 181, 193, 193, 206, 206, 207, 207, 230, 230, 233, 233, 242, 242, 242, 242, 257, 257, 257, 257, 324, 324, 324, 324, 511, 511, 520, 520, 638, 638, 640, 640, 667, 667, 668, 668, 728, 728, 734, 734, 749, 749, 752, 752], "q = (1/2, 1/2, 0)": [37, 37, 37, 37, 45, 45, 45, 45, 99, 99, 99, 99, 105, 105, 105, 105, 124, 124, 124, 124, 145, 145, 145, 145, 150, 150, 150, 150, 187, 187, 187, 187, 206, 206, 206, 206, 232, 232, 232, 232, 242, 242, 242, 242, 257, 257, 257, 257, 324, 324, 324, 324, 516, 516, 516, 516, 639, 639, 639, 639, 668, 668, 668, 668, 731, 731, 731, 731, 751, 751, 751, 751], "q = (0, 1/2, 1/2)": [43, 43, 50, 50, 53, 53, 55, 55, 66, 66, 66, 66, 93, 93, 94, 94, 124, 124, 125, 125, 128, 128, 134, 134, 157, 157, 158, 158, 178, 178, 182, 182, 209, 209, 213, 213, 224, 224, 225, 225, 238, 238, 242, 242, 264, 264, 266, 266, 322, 322, 322, 322, 501, 501, 502, 502, 655, 655, 658, 658, 679, 679, 679, 679, 720, 720, 725, 725, 748, 748, 749, 749], "q = (1/2, 1/2, 1/2)": [47, 47, 47, 47, 52, 52, 52, 52, 68, 68, 68, 68, 94, 94, 94, 94, 125, 125, 125, 125, 131, 131, 131, 131, 158, 158, 158, 158, 180, 180, 180, 180, 211, 211, 211, 211, 224, 224, 224, 224, 240, 240, 240, 240, 265, 265, 265, 265, 322, 322, 322, 322, 502, 502, 502, 502, 656, 656, 656, 656, 679, 679, 679, 679, 723, 723, 723, 723, 748, 748, 748, 748]}, "dispersion_cm-1": {"(ζ, 0, 0)": {"ζ = 0": [0, 0, 0, 6, 20, 40, 40, 45, 66, 67, 74, 78, 96, 97, 102, 113, 126, 129, 132, 132, 134, 135, 135, 139, 140, 141, 160, 162, 168, 172, 172, 180, 197, 201, 203, 207, 218, 219, 239, 243, 249, 252, 254, 255, 267, 267, 268, 270, 310, 310, 332, 333, 474, 474, 545, 546, 640, 643, 647, 652, 669, 672, 695, 698, 706, 710, 714, 715, 754, 755, 760, 761], "ζ = 1/4*": [2, 5, 8, 15, 19, 36, 41, 45, 66, 67, 74, 77, 96, 97, 104, 112, 127, 130, 130, 133, 133, 135, 136, 139, 140, 140, 161, 162, 170, 172, 172, 179, 197, 200, 203, 206, 219, 219, 239, 242, 249, 251, 254, 255, 267, 267, 269, 270, 310, 310, 332, 333, 474, 474, 545, 546, 640, 642, 648, 652, 669, 671, 695, 697, 707, 709, 714, 715, 754, 755, 760, 761], "ζ = 1/2": [4, 4, 15, 15, 27, 27, 43, 43, 66, 66, 76, 76, 96, 96, 108, 108, 129, 129, 133, 133, 133, 133, 138, 138, 140, 140, 161, 161, 172, 172, 175, 175, 199, 199, 205, 205, 219, 219, 241, 241, 250, 250, 254, 254, 267, 267, 270, 270, 310, 310, 333, 333, 474, 474, 546, 546, 641, 641, 650, 650, 670, 670, 696, 696, 708, 708, 714, 714, 754, 754, 760, 760]}, "(0, ζ, 0)": {"ζ = 0": [0, 0, 0, 5, 20, 40, 40, 46, 66, 67, 74, 84, 96, 97, 102, 113, 126, 129, 132, 132, 135, 135, 139, 140, 140, 148, 162, 168, 170, 172, 180, 194, 197, 201, 203, 218, 219, 226, 227, 239, 243, 249, 254, 255, 267, 267, 268, 270, 310, 310, 332, 333, 474, 521, 531, 545, 640, 640, 643, 647, 669, 672, 679, 698, 706, 710, 714, 742, 752, 754, 755, 760], "ζ = 1/4*": [23, 25, 29, 29, 34, 36, 53, 57, 69, 70, 89, 94, 102, 105, 109, 111, 123, 128, 128, 132, 136, 139, 141, 145, 147, 150, 159, 162, 169, 182, 192, 194, 196, 199, 212, 214, 215, 233, 233, 235, 238, 243, 247, 253, 262, 262, 263, 265, 315, 315, 330, 331, 491, 520, 526, 532, 640, 640, 640, 643, 668, 670, 673, 673, 715, 720, 730, 741, 750, 751, 752, 759], "ζ = 1/2": [32, 32, 43, 43, 43, 43, 46, 46, 95, 95, 100, 100, 105, 105, 110, 110, 124, 124, 125, 125, 142, 142, 145, 145, 149, 149, 155, 155, 181, 181, 193, 193, 206, 206, 207, 207, 230, 230, 233, 233, 242, 242, 242, 242, 257, 257, 257, 257, 324, 324, 324, 324, 511, 511, 520, 520, 638, 638, 640, 640, 667, 667, 668, 668, 728, 728, 734, 734, 749, 749, 752, 752]}, "(0, 0, ζ)": {"ζ = 0": [0, 0, 0, 5, 20, 40, 40, 45, 66, 67, 74, 78, 96, 97, 103, 113, 126, 129, 132, 132, 134, 135, 139, 139, 140, 140, 160, 162, 168, 172, 172, 180, 194, 197, 201, 218, 219, 227, 239, 241, 243, 249, 254, 255, 267, 267, 269, 270, 310, 310, 332, 335, 474, 474, 521, 567, 640, 640, 647, 669, 672, 679, 695, 698, 706, 708, 710, 720, 752, 754, 755, 761], "ζ = 1/4*": [17, 24, 32, 33, 35, 42, 43, 45, 62, 63, 65, 74, 86, 90, 97, 97, 112, 118, 121, 126, 141, 143, 146, 147, 150, 150, 161, 162, 167, 176, 176, 179, 203, 205, 212, 217, 220, 224, 225, 239, 241, 242, 242, 246, 258, 260, 275, 275, 319, 319, 327, 329, 475, 475, 527, 546, 641, 646, 664, 669, 674, 684, 696, 699, 704, 705, 707, 711, 752, 753, 754, 758], "ζ = 1/2": [22, 22, 39, 39, 47, 47, 49, 49, 56, 56, 59, 59, 79, 79, 88, 88, 107, 107, 131, 131, 146, 146, 151, 151, 158, 158, 163, 163, 176, 176, 183, 183, 187, 187, 208, 208, 221, 221, 232, 232, 234, 234, 241, 241, 261, 261, 277, 277, 321, 321, 326, 326, 475, 475, 531, 531, 646, 646, 668, 668, 689, 689, 700, 700, 701, 701, 702, 702, 752, 752, 754, 754]}}, "density_of_states": {"bin_width_cm-1": 40, "percent_of_modes": [5, 11, 8, 14, 8, 12, 9, 1, 5, 0, 0, 1, 3, 2, 0, 0, 9, 5, 8, 0]}, "mean_frequency_cm-1": 301, "mean_frequency_by_element_cm-1": {"Ta": 179, "F": 326}, "debye_temperature_of_the_mean_frequency_K": 578, "widest_gap_cm-1": 139, "branch_groups": [{"branches": 48, "range_cm-1": [0, 277], "kinetic_energy_percent": {"F": 78, "Ta": 22}}, {"branches": 4, "range_cm-1": [310, 335], "kinetic_energy_percent": {"F": 99}}, {"branches": 4, "range_cm-1": [474, 567], "kinetic_energy_percent": {"F": 98}}, {"branches": 16, "range_cm-1": [638, 761], "kinetic_energy_percent": {"F": 91}}], "zero_point_energy_meV_per_atom": 56.0, "vibrational_free_energy_meV_per_atom": {"50 K": 55, "100 K": 51, "200 K": 35, "298 K": 11, "600 K": -102, "1000 K": -308}, "vibrational_entropy_J_per_K_mol_atoms": {"50 K": 4.2, "100 K": 10.2, "200 K": 20.2, "298 K": 27.7, "600 K": 43.0, "1000 K": 55.3}, "isochoric_heat_capacity_J_per_K_mol_atoms": {"50 K": 6.0, "100 K": 11.6, "200 K": 17.2, "298 K": 20.1, "600 K": 23.4, "1000 K": 24.3}, "isochoric_specific_heat_at_298_K_J_per_g_K": 0.437, "mean_on_site_force_constant_N_per_m": {"Ta": 782, "F": 182}, "rms_displacement_along_one_axis_at_298_K_Å": null, "rms_displacement_along_one_axis_at_0_K_Å": null, "rms_displacement_by_axis_at_298_K_Å": null}, "measured": ["Measured on TaF5 (C2/m): heat capacity 130.46 J/(mol K) (298 K).", "Measured on TaF5 (C2/m): standard entropy 171.5 J/(mol K) (298 K).", "Measured on TaF5 (monoclinic, C2/m): standard entropy 170 J/(mol K), or 28.3 J/(K·mol of atoms)."], "structure": {"cell": {"a": 13.38, "b": 5.622, "c": 4.806}, "sites": [["Ta", "4c", 0.0943, 0.25, 0.1776], ["F", "4a", 0, 0, 0], ["F", "4c", 0.1461, 0.25, 0.8172], ["F", "4c", 0.493, 0.25, 0.0552], ["F", "8d", 0.1717, 0.0058, 0.308]], "relaxed_in": "r²SCAN+rVV10", "starting_structure": "a guess, made by putting other elements into another crystal's structure, and relaxing or resizing it with learned potentials"}, "ground_state": {"method": "r²SCAN+rVV10", "program": "dft", "energy_above_hull_meV_per_atom": 16, "magnetic_order": "none"}, "notes_on_the_results": {"notes": ["The mode of 4 cm⁻¹ at q = (1/2, 0, 0) is within the calculation's noise of zero, and so might be imaginary.", "The zone's boundary is listed only where a wave doubles the cell. The softest mode there has 66% of its kinetic energy on Ta and 34% on F, and moves the atoms mostly along c.", "A mode at Γ or on the zone's boundary is too soft, beside the calculation's noise, to be sure of its frequency or that it's real, so the displacements are unsettled and may be far off, and the sums at 50 to 200 K are less sure than the rest.", "The remaining notes are on the crystal's structure and ground state.", "The crystal's relaxation began in space group P2_12_12_1 with 24 atoms in the primitive cell, and ended within 0.03 Å of the higher symmetry of space group Pnma.", "The crystal lies 16 meV per atom above another structure of this formula, a measured one (COD 1528377) in space group C2/m."]}, "run_times": {"this_property": ["r²SCAN+rVV10 single point (24 atoms, 32 k-points): 12 s on 4 vCPUs (AMD EPYC).", "r²SCAN+rVV10 single point, 97 runs: from 6 s (24 atoms, 32 k-points) to 33 s (48 atoms, 16 k-points) on 16 vCPUs, summing to 27 min.", "r²SCAN DFPT permittivity and Born charges with their ground state (24 atoms, 24 k-points, further k-points of its own for the field's response): 14 s on 16 vCPUs (Intel Xeon).", "phonopy, phonon spectrum and thermal properties from given force constants (24 atoms): 5 s on 4 vCPUs (AMD EPYC).", "phonopy, phonon density of states from given force constants (24 atoms): 2 s on 4 vCPUs (AMD EPYC).", "phonopy, phonon dispersion from given force constants (24 atoms): 2 s on 4 vCPUs (AMD EPYC).", "Together these used 7.4 vCPU-hours."]}}